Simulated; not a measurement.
{"material": "amorphous Zr₆₃Hf₃₇ oxide", "nominal_atomic_percent": {"Hf": 12.33, "O": 66.67, "Zr": 21.0}, "how_its_cells_were_made": "The learned potential PET-MAD-S 1.6 cooled 6 melts of about 100 atoms (starting temperature 4000 to 4500 K) at 89 to 98 K/ps, with its pressure corrected to DFT's, to 45% of their starting temperature, and then to 300 K in a few ps. VASP, in r²SCAN+rVV10 without spin, then relaxed each glass's atoms and volume at 0 K. Springs kept the hot anions from pairing. So fast a quench leaves more disorder than a real glass has, and the composition may really crystallise or unmix.", "cell": "Number 6 of 6. One cell's values scatter about the glass's.", "atoms_in_the_cell": {"Hf": 12, "O": 66, "Zr": 21}, "structure": {"method": "A learned potential's quench, last relaxed in r²SCAN+rVV10 by our DFT code.", "cubic_cell_side_angstrom": 10.653, "positions_angstrom": {"Hf": [[10.01, 10.57, 8.09], [5.52, 7.1, 4.28], [4.93, 9.57, 7.47], [2.19, 8.9, 9.12], [0.28, 5.0, 5.84], [2.54, 4.63, 3.47], [6.72, 2.04, 8.29], [8.41, 5.95, 0.62], [2.59, 1.86, 8.65], [4.74, 2.32, 5.54], [7.47, 8.34, 9.09], [8.64, 5.4, 3.81]], "O": [[8.95, 1.9, 2.81], [5.51, 0.83, 7.2], [1.13, 3.0, 9.43], [3.13, 2.62, 6.82], [7.05, 6.28, 5.47], [5.32, 8.42, 2.59], [3.47, 0.88, 4.97], [4.48, 5.74, 3.16], [3.17, 5.11, 9.14], [7.11, 7.96, 0.59], [8.79, 9.9, 9.6], [3.44, 7.93, 7.84], [1.46, 7.82, 4.94], [9.19, 7.47, 10.07], [0.78, 9.15, 2.11], [0.35, 5.33, 3.72], [1.06, 10.64, 4.81], [9.17, 4.61, 1.98], [4.17, 6.84, 5.6], [1.18, 6.11, 7.36], [3.2, 9.07, 0.27], [7.22, 3.89, 8.86], [9.45, 7.32, 1.92], [3.2, 10.48, 8.29], [9.73, 1.41, 5.1], [1.02, 0.92, 7.6], [9.86, 5.05, 10.05], [4.3, 3.89, 0.83], [6.78, 6.39, 9.08], [1.29, 2.99, 3.98], [9.13, 9.92, 6.55], [6.7, 3.07, 6.39], [8.64, 7.27, 7.59], [9.43, 2.37, 0.19], [9.62, 6.77, 5.04], [0.93, 10.19, 10.28], [3.1, 9.53, 3.19], [5.2, 5.17, 7.52], [4.34, 6.44, 0.22], [6.75, 8.79, 7.2], [1.64, 4.08, 1.48], [6.87, 8.77, 4.41], [6.75, 10.44, 2.18], [6.38, 2.43, 1.72], [7.15, 6.46, 2.82], [2.34, 4.98, 5.44], [0.36, 8.7, 8.24], [4.2, 0.7, 1.99], [8.79, 1.69, 8.17], [9.09, 10.16, 1.58], [9.44, 4.97, 7.56], [5.57, 9.1, 9.45], [0.45, 3.27, 6.82], [6.65, 4.99, 0.62], [4.22, 3.39, 3.91], [0.79, 1.17, 2.07], [6.22, 1.24, 4.5], [9.32, 9.06, 3.92], [2.11, 6.47, 2.26], [2.95, 1.29, 10.58], [4.64, 9.34, 5.43], [4.78, 2.75, 9.11], [1.26, 7.15, 10.14], [6.56, 1.13, 10.14], [9.14, 4.06, 5.2], [7.14, 3.95, 3.75]], "Zr": [[5.01, 8.22, 0.6], [7.31, 5.38, 7.33], [2.39, 5.64, 0.34], [1.4, 1.88, 5.62], [0.52, 7.38, 3.3], [7.71, 8.65, 2.51], [5.25, 4.85, 9.61], [8.0, 2.4, 4.81], [8.36, 8.32, 5.76], [9.97, 3.31, 8.79], [2.61, 9.4, 5.04], [2.32, 10.57, 1.44], [5.14, 10.41, 3.56], [10.58, 3.05, 1.73], [4.81, 1.95, 0.45], [10.21, 8.96, 0.41], [5.76, 4.38, 2.36], [10.18, 0.21, 3.46], [7.88, 1.21, 1.07], [10.35, 6.61, 8.59], [3.29, 5.93, 7.09]]}}, "density": {"method": "The volume that VASP's r²SCAN+rVV10 gave after the learned potential's quench.", "known_error": "It was 4% from the measured density (root mean square) in 45 oxide glasses and dense films.", "g_per_cm3": 7.02}, "thermal_conductivity": {"method": "Calculated by the harmonic theory of Allen and Feldman, in r²SCAN+rVV10 without spin, by our plane-wave PAW DFT code. That relaxed the cell's atoms again at its volume, to 0.003 eV/Å, and found its force constants by perturbation theory, at 500 eV and Γ. They were interpolated to 4×4×4 wavevectors, with the long-ranged forces of the Born charges. A mode's diffusivity sums its couplings to the others by the heat flux, and we gave that sum's delta function a Gaussian's standard deviation of 1.1 meV, which is four spacings of the lower half of the modes. The modes have Bose–Einstein statistics, and the structure is frozen at every temperature. Anharmonicity, the long free paths of sound waves, any electrons' heat and a film's interfaces are left out.", "known_error": "It usually reads low, and it failed its check on films. For about 55 bulk oxide glasses at room temperature, it gave a median 0.8 of the measured value, and 0.65 to 1.1 for eight in ten. About a quarter of those were measured as diffusivities, which we multiplied by our own heat capacities. For 19 oxide and nitride films the median was 0.8 too, but that range was 0.5 to 1.6, and it predicted the changes between one laboratory's films no better than assuming none. In–Zn and In–Ga–Zn oxides read 0.45 to 0.75, and no oxide of Hf or Zr could be checked. Other temperatures are nearly unchecked, and the cold values can be much lower still, as Si₃N₄'s was at 100 K.", "at_300_k_w_per_m_k": 0.965, "along_x_y_and_z_at_300_k_w_per_m_k": [1.02, 0.913, 0.963], "by_temperature_w_per_m_k": {"100 K": 0.471, "150 K": 0.661, "200 K": 0.799, "250 K": 0.897, "300 K": 0.965, "400 K": 1.05, "500 K": 1.1, "600 K": 1.12}}, "dielectric_response": {"method": "Perturbation theory in r²SCAN+rVV10 by our DFT code, on a shifted 2×2×2 mesh, with the ions' part from the harmonic modes at Γ. One soft mode can dominate that part in a cell.", "known_error": "These weren't themselves checked against measurements. In 356 oxide cells both constants were a median 2% above those of a method in VASP, whose static constant erred by about 25% against measured oxides. That one was 1.6 to 1.8 times too high for five of nine films with much La or Zr, and only 0.4 to 0.6 of the four highest measured constants, those of Nb₂O₅, SrTa₂O₆, LaLuO₃ and a bismuth borate.", "electronic_dielectric_constant": 4.68, "static_dielectric_constant": 32.0, "mean_born_charges_e": {"Hf": 5.08, "O": -2.57, "Zr": 5.18}}, "run_times": ["r²SCAN+rVV10 relaxation, perturbation theory with a field and Allen–Feldman sums in our DFT code (99 atoms): 697 s on 16 vCPUs (AMD EPYC)."]}